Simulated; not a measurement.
{"formula": "SmScO3", "space_group": "Pnma", "property": "a lanthanide's 4f levels, the gap with them, and whether a valence holds", "method": {"name": "r²SCAN+U on the 4f shell, starting from the crystal as relaxed in r²SCAN", "program": "our DFT code", "settings": {"U": 5, "valence": 3}, "run_in": "r²SCAN+U, with Sm³⁺ and U = 5 eV", "in_general": "The crystal is recalculated, unmoved, with U on the 4f electrons, their spins usually parallel, without spin–orbit coupling or multiplets. Gaps are mostly too narrow: at U = 5 eV, EuO gets 0.3 eV in its measured cell, against 0.9 measured (Steeneken, arXiv:1203.6771), and less if relaxed without U. Trivalent ions' 4f levels lie 1.5 to 2.5 eV too low against anions' states, which widens Ce³⁺'s gaps. Our DFT code or VASP gives the states and their weights on the 4f shell, and our own scripts steer the shell to its valence and read the levels from those weights.", "caveats": ["Against an anion's states this method often puts a trivalent ion's 4f levels 1.5 to 2.5 eV too low, as measured gaps show.", "The U of 5 eV was chosen here among published values, partly by the measured gaps of the lanthanides' sesquioxides, which may have included this crystal.", "Our PAW files hold the 4f electrons of Sm in the core, as those of a trivalent ion, so its 4f moments and levels are left out unless a method treats that shell by name."]}, "values": {"band_gap_with_the_4f_electrons_by_r²SCAN+U_in_eV": 3.24, "position_of_the_highest_filled_4f_level_by_r²SCAN+U_in_eV": -2.9, "position_of_the_lowest_empty_4f_level_by_r²SCAN+U_in_eV": 3.3, "whether_the_4f_shell_keeps_its_valence_in_r²SCAN+U": true}, "structure": {"cell": {"a": 5.774, "b": 7.966, "c": 5.513}, "sites": [["Sm", "4c", 0.0603, 0.25, 0.4825], ["Sc", "4a", 0, 0, 0], ["O", "4c", 0.4542, 0.25, 0.6167], ["O", "8d", 0.1971, 0.5612, 0.6952]], "relaxed_in": "r²SCAN", "starting_structure": "a measured one from the Crystallography Open Database"}, "notes_on_the_results": {"notes": ["4f levels: our DFT code calculated the crystal again in r²SCAN+U, with U − J = 5 eV on Sm's 4f electrons, which are in the valence, without spin–orbit coupling and without moving an atom. It started Sm as Sm³⁺, 4f⁵, with all 4f spins parallel. Its U acts on the neutral atom's orbitals, made orthogonal to their neighbours'.", "The shell keeps that count. Its empty orbitals take 0.12 electrons more, by mixing with the neighbours' states.", "The highest filled 4f level is centred 2.9 eV below the top of the filled states that are less than half 4f, and the lowest empty one 3.3 eV above that top. Against an anion's states this method often puts a trivalent ion's 4f levels 1.5 to 2.5 eV too low, as measured gaps show.", "Band gap with the 4f electrons: 3.24 eV, from states that are 0% 4f to states that are 97% 4f. Between the states that are less than half 4f, it is about 4.8 eV.", "The spin moment on Sm, by Hirshfeld's partition, is 5.02 μB, and the net spin moment 5.00 μB per formula unit. By Hund's rules the free ion has an orbital moment too, which is left out here, and which opposes the spin, for J = 5/2 and gJ = 0.71 μB.", "Which orbitals start filled was chosen by a search in PBEsol+U, which doesn't prove that no filling is lower.", "That search and a first r²SCAN+U run were in our DFT code. The final run began from the first one's filling, and was free to descend from it to a nearby lower state. It did so, to a filling with less symmetry.", "Our comparisons with measurement were made on an earlier build, with other PAW data, and haven't been repeated on this one."]}, "run_times": {"this_calculation": ["Our DFT code, r²SCAN+U ground state and band edges, after a search of 4f occupations in PBEsol+U (20 atoms, 24 k-points, spin-polarised): 3.0 min on 16 vCPUs (AMD EPYC).", "Our DFT code, r²SCAN+U ground state and band edges, from the first run's 4f occupations (20 atoms, 24 k-points, spin-polarised): 1.8 min on 16 vCPUs (Intel Xeon).", "Together these used 76 vCPU-minutes."]}}